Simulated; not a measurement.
{"material": "amorphous SiO₂/largely crystalline HfO₂ with an oxide layer of 75% Dy and 25% Lu", "family": "dipole layers between amorphous silica and largely crystalline hafnia", "design": {"dopant": "Dy", "codopant": "Lu", "share": 25}, "added_cations_1e14_per_cm2": {"Dy": 5.44, "Lu": 1.81}, "method": "Learned potentials made this structure. NEP89 quenched the two films, and PET-MAD relaxed them, and then, with every mass set to 25 u, melted the middle of the stack at 5000 K, held it at 3200 K for 4.5 ps, cooled it to 1400 K in 9 ps and then to 100 K, and relaxed it. r²SCAN in our DFT code at 500 eV (PAW, Γ point, dipole correction) then relaxed it for up to 12 steps, towards 0.12 eV/Å. Atoms tagged 0 stayed where the potentials put them, and those tagged 2 moved as one body. The undoped stacks' and crystalline oxides' values were calculated beforehand in our DFT code, with the same PAW files. A threshold shift is the vacuum step of a blank, which is the same stack with a layer of HfO₂, less this stack's. The learned potential is poor for open 4f shells, so it melted Y in place of Dy, and only the DFT relaxation tells the two apart. There Dy is trivalent, with its 4f electrons held in the core, so their levels are left out of the gap.", "check_against_measurements": "This method missed its check: for six elements, differences between mean shifts were 0.32 V off, where 0.25 was allowed and predicting no change gives 0.44. That supports a large change's direction, and not its size. The other quantities are unchecked. Measured with Dy alone, in other stacks: about −0.25 V from a 1 nm cap, of which an unknown share reached the interface (Van Elshocht et al., Journal of Vacuum Science and Technology B 27, 209, 2009). No measured shift was compared for Lu.", "limits": "There is no silicon channel, gate metal or fixed charge, and the layer was put at the interface by hand. The potentials have no explicit long-range electrostatics. PET-MAD's energies favour large dipoles more than r²SCAN's do, so it probably exaggerates differences between layers. The slab's free faces can set its gap. The melt's height is fixed by an assumed volume for each oxide, which the added thickness mostly repeats.", "note": "This is one small glass. Its step scatters from glass to glass by 0.6 to 1.2 V, depending on the layer, so only the mean of many is a prediction. A state's shares are as our DFT code divides it among the atoms, and another division would give other shares.", "caution": "Some of these results are doubtful; see the notes after them.", "zero_of_the_shifts": "The blank only adds HfO₂ to HfO₂, which should shift nothing, yet its vacuum step lies 0.26 ± 0.05 V from that of the stack with no layer, for an unknown cause. So the zero of these shifts is unsure by about that much, and those from the blank were mostly more negative than the measured ones.", "threshold_shift_of_all_cells_V": {"mean": -0.38, "standard_error": 0.07, "cells": 128, "mean_from_the_stack_with_no_layer": -0.116}, "r2SCAN": {"vacuum_step_hafnia_less_silica_eV": -0.788, "slab_gap_eV": 4.378, "highest_filled_state_shares": {"O": 0.94, "Si": 0.0, "Hf": 0.02, "Dy": 0.02, "Lu": 0.02}, "lowest_empty_state_shares": {"O": 0.4, "Si": 0.0, "Hf": 0.6, "Dy": 0.0, "Lu": 0.0}, "threshold_shift_V": -1.597, "largest_force_left_eV_per_angstrom": 0.076, "dopants": {"Dy": {"effective_coordination_number": 4.86, "oxygen_bond_angstrom": 2.264, "share_of_its_oxygens_on_Si": 0.7, "share_of_its_oxygens_on_Hf": 0.3}, "Lu": {"effective_coordination_number": 5.52, "oxygen_bond_angstrom": 2.256, "share_of_its_oxygens_on_Si": 0.5, "share_of_its_oxygens_on_Hf": 0.6}}, "Si_O_Si_bridges": 36, "oxygens_on_one_Si": 24, "O_O_bonds": 0}, "structure_from_the_learned_potentials": {"cell_angstrom": [10.5, 10.5, 29.0], "elements": "O Si Si Si O O O Si O O O Si Si O Si O Si Si Si O Si O O Si O O O Si Si O O O O O Si O O Si O O Si O O O O Si O O Si O O O O Si O Si O O O Si Si O O Si O O O O O O O O Hf O O Hf O O O O Hf O O Hf Hf O Hf O O O Hf O Hf O O O O O Hf O Hf O O O Hf O O Hf O O Hf Hf O O Hf O O O O Hf Hf O O O O Hf O Hf O O Hf O O O Hf O O O Hf O Hf O O Hf O Dy O O Dy O O O Dy Dy Lu O O Lu Dy O Dy O O O", "tags": "11100011111001000110111001011001110001011000001100101011000001110010000121212211121221122211111221212111221211112122221122111122221211222222112111111111111111111111", "positions_angstrom": [[1.677, 9.278, 16.45], [3.053, 7.397, 11.964], [6.325, 7.456, 9.07], [1.159, 3.825, 5.861], [6.919, 7.622, 5.877], [6.469, 1.469, 6.098], [10.354, 4.206, 9.823], [9.562, 3.425, 11.026], [6.615, 6.955, 18.228], [7.452, 8.78, 15.878], [6.512, 6.457, 10.371], [8.874, 3.632, 6.186], [10.361, 4.846, 8.362], [7.258, 2.942, 18.06], [3.841, 4.795, 5.665], [1.033, 4.197, 7.448], [7.846, 0.888, 6.776], [8.192, 1.086, 9.854], [4.084, 9.348, 9.97], [4.77, 3.497, 5.266], [7.774, 10.156, 16.696], [9.712, 0.674, 9.971], [1.541, 1.471, 16.544], [8.081, 8.376, 6.76], [1.217, 0.791, 8.098], [8.984, 4.577, 12.03], [1.856, 8.238, 7.278], [5.007, 6.716, 18.316], [0.542, 10.458, 9.34], [8.982, 2.022, 6.48], [10.392, 9.069, 8.73], [6.0, 0.165, 13.231], [5.524, 8.67, 9.708], [4.189, 3.901, 9.778], [2.26, 1.358, 6.995], [3.602, 4.779, 7.264], [3.718, 9.927, 8.488], [9.547, 4.766, 13.611], [2.317, 4.683, 5.072], [8.192, 2.721, 10.313], [5.773, 0.699, 11.728], [7.567, 8.204, 8.32], [1.594, 2.268, 5.846], [10.159, 4.002, 5.235], [4.715, 6.122, 5.343], [6.066, 3.047, 6.149], [2.568, 5.878, 11.849], [7.174, 0.408, 10.907], [0.318, 7.854, 7.754], [0.245, 6.421, 8.528], [1.512, 10.376, 10.596], [8.157, 9.908, 6.219], [3.34, 0.222, 15.063], [4.162, 3.597, 8.206], [3.61, 3.732, 15.069], [6.116, 6.81, 12.088], [7.372, 3.883, 5.625], [3.384, 2.216, 7.807], [7.768, 0.681, 8.361], [3.17, 9.232, 7.112], [5.41, 7.195, 6.353], [3.058, 8.223, 10.511], [4.661, 7.498, 12.308], [2.555, 0.171, 16.468], [5.585, 6.609, 7.868], [2.811, 0.039, 6.219], [0.165, 2.515, 11.695], [9.612, 7.793, 6.633], [8.996, 4.578, 7.509], [4.389, 8.449, 6.421], [5.712, 3.369, 7.721], [7.222, 7.779, 12.7], [4.208, 0.026, 23.499], [1.292, 7.166, 18.488], [5.681, 0.027, 22.114], [3.182, 3.644, 19.668], [2.916, 8.784, 23.871], [8.201, 7.025, 21.92], [9.116, 6.212, 18.261], [6.95, 8.782, 20.318], [5.563, 1.72, 18.331], [8.204, 3.526, 21.921], [2.037, 8.901, 20.343], [4.208, 3.526, 23.502], [6.792, 5.279, 22.405], [9.362, 1.499, 19.695], [5.033, 4.301, 16.309], [5.676, 7.028, 22.112], [0.109, 1.776, 23.922], [0.109, 8.778, 23.924], [2.778, 0.238, 19.724], [9.791, 2.787, 16.85], [7.95, 2.847, 16.04], [7.006, 4.761, 15.996], [3.625, 0.374, 17.78], [2.955, 0.027, 21.913], [5.356, 8.775, 23.927], [1.05, 0.091, 18.68], [9.46, 3.526, 23.502], [0.668, 4.456, 13.615], [1.542, 5.281, 22.4], [6.858, 1.633, 20.193], [5.768, 2.291, 16.075], [1.809, 5.243, 20.215], [1.546, 1.778, 22.398], [0.424, 7.03, 22.109], [6.011, 5.261, 12.524], [6.796, 1.776, 22.407], [8.825, 3.556, 14.404], [9.331, 6.249, 14.276], [2.776, 7.097, 19.856], [7.982, 7.068, 19.764], [5.68, 3.528, 22.115], [1.82, 3.619, 18.13], [1.545, 8.779, 22.397], [0.429, 0.028, 22.108], [0.107, 5.278, 23.924], [5.354, 5.278, 23.928], [9.395, 8.634, 19.585], [0.372, 2.033, 18.4], [9.458, 7.027, 23.501], [8.206, 0.02, 21.921], [7.31, 5.184, 20.293], [4.228, 1.775, 19.872], [4.2, 8.039, 18.806], [8.171, 10.353, 19.68], [2.953, 3.529, 21.918], [9.463, 0.024, 23.501], [8.167, 5.279, 23.875], [8.169, 1.779, 23.876], [0.232, 8.839, 17.911], [2.913, 5.283, 23.871], [7.911, 0.781, 15.532], [4.523, 3.486, 18.074], [6.794, 8.777, 22.405], [2.949, 7.036, 21.915], [0.428, 3.529, 22.109], [2.917, 1.78, 23.87], [4.205, 7.029, 23.5], [5.357, 1.776, 23.927], [0.476, 5.327, 18.261], [6.739, 0.027, 17.95], [8.167, 8.776, 23.878], [8.181, 3.33, 19.81], [9.907, 7.95, 16.349], [6.114, 4.055, 10.831], [2.142, 8.284, 13.026], [0.721, 5.348, 16.346], [7.873, 9.505, 13.749], [10.142, 9.494, 13.631], [10.0, 3.862, 19.298], [5.498, 2.285, 11.942], [1.482, 0.019, 12.701], [1.389, 3.496, 15.563], [0.509, 7.782, 14.57], [1.753, 1.971, 20.189], [4.45, 0.048, 11.016], [8.152, 6.651, 16.32], [4.478, 1.766, 14.189], [4.298, 5.656, 19.457], [2.007, 3.778, 11.967], [4.556, 6.145, 16.878], [2.568, 1.993, 13.052], [9.106, 10.213, 17.643]]}, "structure_after_r2SCAN": {"cell_angstrom": [10.5, 10.5, 29.0], "elements": "O Si Si Si O O O Si O O O Si Si O Si O Si Si Si O Si O O Si O O O Si Si O O O O O Si O O Si O O Si O O O O Si O O Si O O O O Si O Si O O O Si Si O O Si O O O O O O O O Hf O O Hf O O O O Hf O O Hf Hf O Hf O O O Hf O Hf O O O O O Hf O Hf O O O Hf O O Hf O O Hf Hf O O Hf O O O O Hf Hf O O O O Hf O Hf O O Hf O O O Hf O O O Hf O Hf O O Hf O Dy O O Dy O O O Dy Dy Lu O O Lu Dy O Dy O O O", "tags": "11100011111001000110111001011001110001011000001100101011000001110010000121212211121221122211111221212111221211112122221122111122221211222222112111111111111111111111", "positions_angstrom": [[1.798, 9.175, 16.018], [3.184, 7.278, 11.834], [6.337, 7.446, 9.056], [1.159, 3.825, 5.861], [6.919, 7.622, 5.877], [6.469, 1.469, 6.098], [10.448, 4.127, 9.778], [9.519, 3.391, 10.922], [6.742, 7.061, 17.749], [7.599, 8.862, 15.435], [6.539, 6.409, 10.308], [8.874, 3.632, 6.186], [10.361, 4.846, 8.362], [7.451, 2.963, 17.605], [3.841, 4.795, 5.665], [1.033, 4.197, 7.448], [7.846, 0.888, 6.776], [8.243, 1.044, 9.831], [4.11, 9.327, 9.944], [4.77, 3.497, 5.266], [7.956, 10.216, 16.253], [9.76, 0.658, 9.955], [1.567, 1.405, 15.99], [8.081, 8.376, 6.76], [1.217, 0.791, 8.098], [8.853, 4.64, 11.734], [1.856, 8.238, 7.278], [5.124, 6.859, 17.797], [0.592, 10.434, 9.354], [8.982, 2.022, 6.48], [10.392, 9.069, 8.73], [6.064, 0.126, 13.168], [5.562, 8.674, 9.687], [4.156, 3.858, 9.783], [2.26, 1.358, 6.995], [3.602, 4.779, 7.264], [3.718, 9.927, 8.488], [9.584, 4.852, 13.237], [2.317, 4.683, 5.072], [8.175, 2.684, 10.191], [5.845, 0.629, 11.676], [7.567, 8.204, 8.32], [1.594, 2.268, 5.846], [10.159, 4.002, 5.235], [4.715, 6.122, 5.343], [6.066, 3.047, 6.149], [2.812, 5.75, 11.605], [7.28, 0.32, 10.911], [0.318, 7.854, 7.754], [0.245, 6.421, 8.528], [1.589, 10.345, 10.583], [8.157, 9.908, 6.219], [3.277, 0.141, 14.493], [4.162, 3.597, 8.206], [3.707, 3.756, 14.787], [6.208, 6.771, 12.014], [7.372, 3.883, 5.625], [3.384, 2.216, 7.807], [7.768, 0.681, 8.361], [3.17, 9.232, 7.112], [5.41, 7.195, 6.353], [3.119, 8.158, 10.423], [4.766, 7.468, 12.228], [2.595, 0.104, 15.972], [5.585, 6.609, 7.868], [2.811, 0.039, 6.219], [0.061, 2.501, 11.669], [9.612, 7.793, 6.633], [8.996, 4.578, 7.509], [4.389, 8.449, 6.421], [5.712, 3.369, 7.721], [7.344, 7.756, 12.512], [4.376, -0.002, 22.991], [1.386, 7.07, 18.011], [5.849, -0.0, 21.606], [3.286, 3.591, 19.174], [3.084, 8.756, 23.363], [8.369, 6.998, 21.412], [9.192, 6.081, 17.767], [7.098, 8.771, 19.816], [5.751, 1.763, 17.863], [8.372, 3.499, 21.413], [2.128, 8.869, 19.821], [4.376, 3.499, 22.994], [6.96, 5.252, 21.898], [9.527, 1.493, 19.196], [5.172, 4.367, 15.919], [5.844, 7.0, 21.604], [0.277, 1.748, 23.414], [0.277, 8.75, 23.416], [2.958, 0.172, 19.181], [9.986, 2.993, 16.432], [8.12, 2.901, 15.621], [7.147, 4.758, 15.543], [3.711, 0.381, 17.201], [3.123, -0.0, 21.405], [5.524, 8.748, 23.419], [1.221, 0.085, 18.182], [9.628, 3.499, 22.994], [0.713, 4.753, 13.079], [1.71, 5.253, 21.892], [7.033, 1.636, 19.709], [5.898, 2.323, 15.677], [2.004, 5.197, 19.722], [1.714, 1.751, 21.891], [0.592, 7.002, 21.601], [6.107, 5.23, 12.489], [6.964, 1.749, 21.899], [9.087, 3.531, 14.013], [9.282, 6.259, 13.972], [2.896, 7.067, 19.35], [8.127, 7.037, 19.271], [5.848, 3.5, 21.607], [1.986, 3.595, 17.588], [1.713, 8.752, 21.89], [0.597, 0.001, 21.6], [0.275, 5.25, 23.417], [5.522, 5.25, 23.42], [9.54, 8.591, 19.132], [0.54, 2.026, 17.912], [9.626, 7.0, 22.994], [8.374, -0.007, 21.413], [7.449, 5.167, 19.8], [4.382, 1.703, 19.353], [4.264, 8.152, 18.283], [8.315, 10.353, 19.213], [3.121, 3.502, 21.41], [9.631, -0.003, 22.993], [8.335, 5.252, 23.367], [8.337, 1.752, 23.368], [0.375, 8.808, 17.516], [3.081, 5.255, 23.363], [8.15, 0.858, 15.121], [4.734, 3.554, 17.695], [6.962, 8.75, 21.897], [3.117, 7.009, 21.408], [0.596, 3.502, 21.601], [3.085, 1.752, 23.362], [4.373, 7.001, 22.992], [5.525, 1.749, 23.42], [0.581, 5.265, 17.647], [6.898, 0.063, 17.479], [8.335, 8.749, 23.37], [8.397, 3.345, 19.332], [9.983, 7.882, 16.03], [6.151, 4.046, 10.777], [2.252, 8.091, 12.904], [0.979, 5.449, 15.726], [8.105, 9.538, 13.363], [10.316, 9.357, 13.409], [10.228, 3.847, 18.878], [5.573, 2.23, 11.827], [1.634, -0.164, 12.756], [1.475, 3.434, 14.926], [0.693, 7.41, 14.38], [1.93, 1.945, 19.663], [4.488, 0.025, 10.988], [8.147, 6.722, 15.891], [4.497, 1.821, 13.926], [4.472, 5.777, 18.916], [2.013, 3.751, 11.524], [4.752, 6.266, 16.342], [2.464, 2.234, 12.974], [9.279, 10.22, 17.208]]}, "notes_on_the_results": {"known_limit": "Where our DFT code holds a lanthanide's 4f shell in the core, it uses pslibrary's PAW files with an added f projector. That projector was set by agreement with VASP, so a repeat in VASP isn't wholly independent. "}, "run_times": ["melt and quench of 2 cells with the learned potential PET-MAD, 64 runs (164 atoms): 1,991 to 6,834 s each on 4 vCPUs (AMD EPYC, Intel Xeon).", "r²SCAN relaxation in our DFT code, 128 runs (164 atoms): 151 to 884 s each on 16 vCPUs (AMD EPYC, Intel Xeon).", "HSE06 single point in our DFT code, 4 runs (164 atoms): 485 to 964 s each on 16 vCPUs (AMD EPYC, Intel Xeon)."]}